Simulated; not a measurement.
{"formula": "NbS2Cl2", "space_group": "C2/m", "property": "a U for most anions' p and metals' d shells, and the gap", "method": {"name": "ACBN0, starting from the crystal as relaxed in r²SCAN+rVV10", "program": "Octopus 16.4; Quantum ESPRESSO 7.5", "run_in": "PBEsol+U by ACBN0", "as_run": ["Octopus calculated a U, less its J, for each shell below, from its own orbitals and occupations by ACBN0, self-consistently in PBEsol, without spin or spin–orbit coupling and with no atom moved."], "by_quantity": ["band gap: PBEsol with ACBN0's U's"], "in_general": "ACBN0 gives most anions' p shells and most metals' filled or filling d shells a U, from their Hartree–Fock energy, self-consistently in PBEsol without spin–orbit coupling. Its orbitals aren't orthogonalised, which can change gaps by 1 eV. A magnet starts from its ground state's order, and its orbitals' states aren't searched. On 67 crystals, four magnetic, our tests missed measured gaps by 0.5 eV on average, and by up to 2.4. Octopus calculates the U's and the bands, and Quantum ESPRESSO checks the gap with the same U's. Our own scripts read the gaps from them."}, "notes": ["Octopus calculated a U, less its J, for each shell below, from its own orbitals and occupations by ACBN0, self-consistently in PBEsol, without spin or spin–orbit coupling and with no atom moved.", "The band edges were sought on the k-mesh, and at the ground state's own edges and nearest valleys."], "values": {"band_gap_by_ACBN0_in_eV": 1.49, "mean_U_of_the_most_electronegative_anion's_p_shell_by_ACBN0_in_eV": 2.6}, "structure": {"cell": {"a": 6.258, "b": 11.107, "c": 6.666, "beta": 110.84}, "sites": [["Nb", "4g", 0, 0.129, 0], ["S", "4i", 0.1513, 0, 0.326], ["S", "4i", 0.3448, 0, 0.1413], ["Cl", "8j", 0.2235, 0.2075, 0.769]], "relaxed_in": "r²SCAN+rVV10", "starting_structure": "a measured one from the Crystallography Open Database"}, "notes_on_the_results": {"notes": ["Hubbard U: Nb 4d 0.56, Cl 3p 2.61, S1 3p 1.42 and S2 3p 1.44 eV. No other shell gets one. A state counts towards a U by its share on that shell, so the U is smaller, often by half, where the shell's band mixes with another.", "Band gap: those U's give 1.49 eV (Quantum ESPRESSO, which checks it, gives 1.50 eV). It is direct. In plain PBEsol, on the same structure, the gap is 1.35 eV."]}, "run_times": {"this_calculation": ["Octopus, PBEsol ACBN0 self-consistent DFT+U ground state with a second run without U (10 atoms, 32 k-points, 38×38×40 real-space grid): 16 min on 16 vCPUs (Intel Xeon)."]}}